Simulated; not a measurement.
{"formula": "CsNaIn2Bi2", "space_group": "P-3m1", "property": "band gap", "method": {"name": "HSE06, without phonons or spin–orbit coupling, but for the values that name the coupling", "program": "dft", "known_error": "In our tests HSE06 closed several narrow gaps, of up to 0.3 eV, and an optical one of 0.75 eV. A zero can also be false where the real crystal has a lower symmetry."}, "structure": {"cell": {"a": 5.349, "c": 8.586}, "sites": [["Cs", "1a", 0, 0, 0], ["Na", "1b", 0, 0, 0.5], ["In", "2d", "1/3", "2/3", 0.3593], ["Bi", "2d", "1/3", "2/3", 0.7152]], "relaxed_in": "r²SCAN+rVV10", "starting_structure": "a calculated one from the Alexandria database"}, "values": {"band_gap_eV": 0.0, "band_gap_with_spin_orbit_eV": 0.0}, "ground_state": {"method": "r²SCAN+rVV10", "program": "dft", "energy_above_hull_meV_per_atom": 19, "band_gap_eV": 0.0, "band_gap_with_spin_orbit_eV": 0.0, "magnetic_order": "none"}, "notes_on_the_results": {"notes": ["When HSE06 is made self-consistent with spin–orbit coupling, there is still no gap."]}, "run_times": {"this_property": ["HSE06 single point with band energies (6 atoms, 100 k-points, bands at 4 k-points): 24 s on 16 vCPUs (Intel Xeon).", "r²SCAN+SOC single point with band energies (6 atoms, 144 k-points, with a search for the band edges over many further k-points): 8 s on 16 vCPUs (Intel Xeon).", "HSE06+SOC single point with band energies (6 atoms, 100 k-points, bands at 2 k-points): 6.2 min on 16 vCPUs (Intel Xeon).", "r²SCAN single point, 2 runs (6 atoms): 7 s (75 k-points) and 15 s (450 k-points) on 4 vCPUs (Intel Xeon).", "r²SCAN single point with band energies (6 atoms, 288 k-points, bands at 141 k-points): 69 s on 4 vCPUs (Intel Xeon).", "Together these used 1.9 vCPU-hours."]}}